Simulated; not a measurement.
{"material": "amorphous SiO₂/largely crystalline HfO₂ with an oxide layer of 50% Dy and 50% V", "family": "dipole layers between amorphous silica and largely crystalline hafnia", "design": {"dopant": "Dy", "codopant": "V", "share": 50}, "added_cations_1e14_per_cm2": {"Dy": 3.63, "V": 3.63}, "method": "Learned potentials made this structure. NEP89 quenched the two films, and PET-MAD relaxed them, and then, with every mass set to 25 u, melted the middle of the stack at 5000 K, held it at 3200 K for 4.5 ps, cooled it to 1400 K in 9 ps and then to 100 K, and relaxed it. r²SCAN in our DFT code at 500 eV (PAW, Γ point, dipole correction) then relaxed it for up to 12 steps, towards 0.12 eV/Å. Atoms tagged 0 stayed where the potentials put them, and those tagged 2 moved as one body. The undoped stacks' and crystalline oxides' values were calculated beforehand in our DFT code, with the same PAW files. A threshold shift is the vacuum step of a blank, which is the same stack with a layer of HfO₂, less this stack's. The learned potential is poor for open 4f shells, so it melted Y in place of Dy, and only the DFT relaxation tells the two apart. There Dy is trivalent, with its 4f electrons held in the core, so their levels are left out of the gap.", "check_against_measurements": "This method missed its check: for six elements, differences between mean shifts were 0.32 V off, where 0.25 was allowed and predicting no change gives 0.44. That supports a large change's direction, and not its size. The other quantities are unchecked. Measured with Dy alone, in other stacks: about −0.25 V from a 1 nm cap, of which an unknown share reached the interface (Van Elshocht et al., Journal of Vacuum Science and Technology B 27, 209, 2009). No measured shift was compared for V.", "limits": "There is no silicon channel, gate metal or fixed charge, and the layer was put at the interface by hand. The potentials have no explicit long-range electrostatics. PET-MAD's energies favour large dipoles more than r²SCAN's do, so it probably exaggerates differences between layers. The slab's free faces can set its gap. The melt's height is fixed by an assumed volume for each oxide, which the added thickness mostly repeats.", "note": "This is one small glass. Its step scatters from glass to glass by 0.6 to 1.2 V, depending on the layer, so only the mean of many is a prediction. A state's shares are as our DFT code divides it among the atoms, and another division would give other shares.", "caution": "Some of these results are doubtful; see the notes after them.", "zero_of_the_shifts": "The blank only adds HfO₂ to HfO₂, which should shift nothing, yet its vacuum step lies 0.26 ± 0.05 V from that of the stack with no layer, for an unknown cause. So the zero of these shifts is unsure by about that much, and those from the blank were mostly more negative than the measured ones.", "threshold_shift_of_all_cells_V": {"mean": -0.297, "standard_error": 0.083, "cells": 126, "mean_from_the_stack_with_no_layer": -0.037}, "r2SCAN": {"vacuum_step_hafnia_less_silica_eV": -0.419, "slab_gap_eV": 1.666, "highest_filled_state_shares": {"O": 0.95, "Si": 0.0, "Hf": 0.05, "V": 0.0, "Dy": 0.0}, "lowest_empty_state_shares": {"O": 0.24, "Si": 0.0, "Hf": 0.03, "V": 0.73, "Dy": 0.0}, "threshold_shift_V": -0.672, "largest_force_left_eV_per_angstrom": 0.167, "dopants": {"Dy": {"effective_coordination_number": 5.3, "oxygen_bond_angstrom": 2.253, "share_of_its_oxygens_on_Si": 0.09, "share_of_its_oxygens_on_Hf": 0.73}, "V": {"effective_coordination_number": 4.3, "oxygen_bond_angstrom": 1.745, "share_of_its_oxygens_on_Si": 0.06, "share_of_its_oxygens_on_Hf": 0.72}}, "Si_O_Si_bridges": 47, "oxygens_on_one_Si": 2, "O_O_bonds": 0}, "structure_from_the_learned_potentials": {"cell_angstrom": [10.5, 10.5, 30.0], "elements": "O O O Si O O Si Si O O O O O O Si O O Si Si O O O Si O O Si Si Si Si O O O Si Si O O O O O O O O O Si O Si O O O O O O Si Si Si O Si O Si O Si O O Si O Si Si O O O O O O O Hf Hf O O O Hf O O O Hf O Hf Hf O O O O Hf O Hf O O Hf O Hf O Hf O O Hf O Hf O O O O O O Hf O O O O Hf Hf Hf O O O O O Hf O Hf O O O Hf Hf Hf O O Hf O Hf O O O O O O O O O V O V Dy V O O O Dy V O O O O O Dy O Dy O O", "tags": "010101000100110001111001111100000010100001110011001100111000000011110011212111122111122221111111211112222122122221112211222111121211211221221121111111111111111111111111", "positions_angstrom": [[1.491, 1.993, 8.95], [2.695, 3.725, 10.694], [9.067, 2.102, 5.444], [4.795, 9.354, 13.044], [9.126, 8.83, 7.602], [2.696, 5.801, 12.414], [10.117, 4.784, 8.326], [3.852, 3.66, 6.613], [1.049, 8.034, 7.668], [6.286, 9.133, 12.292], [8.272, 7.332, 5.601], [5.706, 0.946, 8.171], [7.579, 2.042, 9.955], [0.241, 10.157, 9.05], [5.2, 6.271, 7.228], [8.322, 10.027, 5.406], [3.523, 3.583, 8.173], [0.85, 0.843, 9.915], [2.341, 4.214, 12.217], [0.707, 4.166, 12.312], [8.918, 8.797, 11.833], [2.605, 4.09, 5.701], [10.39, 8.672, 8.604], [1.983, 0.134, 10.869], [9.415, 6.106, 11.881], [8.64, 1.949, 11.193], [7.542, 9.743, 11.514], [9.878, 4.574, 11.509], [1.323, 4.971, 6.075], [8.034, 4.657, 5.798], [4.728, 7.453, 6.222], [4.507, 6.543, 8.675], [7.152, 0.854, 8.922], [3.943, 8.838, 6.518], [2.678, 7.355, 10.309], [4.949, 4.838, 6.523], [10.143, 4.629, 9.91], [9.481, 3.463, 7.622], [6.614, 1.457, 5.725], [8.233, 0.871, 7.703], [0.058, 4.29, 5.336], [7.294, 10.019, 9.918], [3.098, 3.376, 13.355], [3.841, 7.947, 9.357], [1.112, 4.947, 7.703], [1.286, 8.006, 6.056], [10.141, 1.474, 10.785], [3.896, 1.525, 9.96], [4.82, 10.1, 6.091], [6.773, 6.34, 7.489], [8.747, 3.438, 11.82], [10.111, 7.677, 9.837], [9.26, 3.594, 6.005], [5.319, 1.043, 6.581], [2.918, 2.74, 9.424], [3.654, 8.183, 12.678], [3.637, 0.157, 10.813], [9.29, 6.03, 7.686], [9.034, 8.709, 5.977], [0.013, 8.662, 5.328], [8.076, 6.075, 6.605], [2.578, 8.879, 5.667], [1.52, 6.485, 5.578], [8.101, 0.973, 6.08], [0.976, 7.449, 17.326], [2.498, 7.328, 11.933], [9.965, 7.561, 11.428], [0.914, 7.85, 12.154], [3.565, 8.89, 8.097], [4.25, 2.17, 6.185], [4.346, 9.26, 10.272], [8.098, 0.688, 12.152], [6.868, 5.428, 23.966], [6.31, 2.18, 18.735], [4.156, 5.666, 24.066], [4.672, 8.968, 20.324], [0.096, 3.603, 16.487], [0.038, 5.278, 18.92], [5.714, 0.263, 20.704], [4.273, 1.763, 24.105], [8.18, 0.314, 24.108], [8.4, 8.788, 14.664], [7.891, 3.996, 20.934], [1.522, 6.978, 19.258], [2.797, 5.629, 18.626], [6.938, 7.356, 23.279], [1.374, 3.622, 22.496], [5.235, 7.378, 24.499], [10.454, 3.546, 24.085], [2.731, 1.082, 20.654], [2.456, 6.497, 21.084], [0.856, 1.922, 15.723], [7.889, 5.438, 18.672], [9.04, 5.824, 20.305], [8.198, 1.342, 21.695], [3.949, 0.462, 18.597], [9.531, 9.136, 23.901], [3.341, 9.388, 21.936], [3.894, 5.133, 20.307], [4.983, 9.388, 14.614], [7.902, 2.252, 19.898], [7.997, 8.114, 24.672], [8.283, 6.238, 22.135], [9.146, 5.165, 23.659], [5.664, 2.012, 22.672], [2.024, 10.439, 19.12], [2.687, 2.172, 23.024], [4.867, 5.453, 22.251], [10.47, 7.432, 20.579], [2.302, 5.078, 23.503], [2.951, 0.055, 24.265], [8.456, 9.069, 22.19], [6.358, 3.934, 22.517], [5.241, 3.621, 20.761], [2.794, 8.594, 19.407], [2.302, 3.866, 20.67], [10.23, 6.825, 24.145], [4.146, 8.992, 23.735], [6.469, 7.04, 18.507], [9.402, 9.198, 20.324], [4.604, 3.713, 24.58], [5.464, 0.073, 24.225], [7.991, 3.353, 23.564], [8.961, 6.211, 15.929], [1.129, 1.447, 17.924], [5.598, 3.466, 17.204], [5.178, 6.933, 20.083], [9.358, 1.857, 23.442], [8.094, 7.707, 19.669], [0.179, 0.408, 24.053], [7.501, 3.617, 16.649], [4.508, 1.853, 19.979], [6.8, 0.173, 22.6], [9.048, 4.632, 17.169], [4.838, 4.125, 15.32], [2.85, 7.406, 23.961], [1.66, 0.276, 22.532], [2.686, 1.248, 14.905], [1.266, 6.883, 22.754], [5.771, 8.827, 22.332], [0.298, 1.95, 22.014], [10.477, 5.153, 22.008], [0.808, 8.852, 22.868], [5.559, 8.885, 18.444], [0.031, 1.488, 14.053], [9.594, 0.77, 16.413], [5.433, 5.531, 17.53], [0.05, 9.703, 18.423], [9.834, 0.777, 18.06], [6.623, 7.636, 16.48], [3.589, 2.708, 15.045], [4.71, 10.124, 16.694], [1.83, 8.303, 16.128], [4.223, 0.227, 12.325], [6.798, 6.53, 14.16], [4.867, 1.815, 16.113], [4.967, 6.255, 15.466], [7.808, 7.314, 15.234], [9.456, 2.554, 18.706], [0.63, 10.184, 20.725], [2.531, 9.677, 16.908], [2.476, 3.359, 16.139], [3.931, 3.299, 18.591], [9.923, 10.018, 13.783], [3.081, 7.303, 15.585], [1.672, 3.718, 18.417], [8.502, 0.268, 19.214], [0.854, 8.888, 14.864]]}, "structure_after_r2SCAN": {"cell_angstrom": [10.5, 10.5, 30.0], "elements": "O O O Si O O Si Si O O O O O O Si O O Si Si O O O Si O O Si Si Si Si O O O Si Si O O O O O O O O O Si O Si O O O O O O Si Si Si O Si O Si O Si O O Si O Si Si O O O O O O O Hf Hf O O O Hf O O O Hf O Hf Hf O O O O Hf O Hf O O Hf O Hf O Hf O O Hf O Hf O O O O O O Hf O O O O Hf Hf Hf O O O O O Hf O Hf O O O Hf Hf Hf O O Hf O Hf O O O O O O O O O V O V Dy V O O O Dy V O O O O O Dy O Dy O O", "tags": "010101000100110001111001111100000010100001110011001100111000000011110011212111122111122221111111211112222122122221112211222111121211211221221121111111111111111111111111", "positions_angstrom": [[1.491, 1.993, 8.95], [2.607, 3.838, 10.568], [9.067, 2.102, 5.444], [4.706, 9.401, 13.022], [9.126, 8.83, 7.602], [2.747, 5.805, 12.409], [10.117, 4.784, 8.326], [3.852, 3.66, 6.613], [1.049, 8.034, 7.668], [6.198, 9.238, 12.268], [8.272, 7.332, 5.601], [5.706, 0.946, 8.171], [7.55, 2.072, 9.923], [0.219, 10.18, 8.999], [5.2, 6.271, 7.228], [8.322, 10.027, 5.406], [3.523, 3.583, 8.173], [0.812, 0.851, 9.894], [2.279, 4.278, 12.09], [0.664, 4.287, 12.273], [8.85, 8.846, 11.856], [2.605, 4.09, 5.701], [10.39, 8.672, 8.604], [1.943, 0.136, 10.827], [9.313, 6.171, 11.859], [8.613, 2.003, 11.161], [7.498, 9.765, 11.507], [9.805, 4.655, 11.499], [1.323, 4.971, 6.075], [8.034, 4.657, 5.798], [4.728, 7.453, 6.222], [4.507, 6.543, 8.675], [7.152, 0.854, 8.922], [3.943, 8.838, 6.518], [2.667, 7.349, 10.294], [4.949, 4.838, 6.523], [10.103, 4.665, 9.904], [9.481, 3.463, 7.622], [6.614, 1.457, 5.725], [8.233, 0.871, 7.703], [0.058, 4.29, 5.336], [7.281, 10.027, 9.907], [3.055, 3.266, 13.069], [3.833, 7.95, 9.361], [1.112, 4.947, 7.703], [1.286, 8.006, 6.056], [10.093, 1.501, 10.736], [3.873, 1.569, 9.98], [4.82, 10.1, 6.091], [6.773, 6.34, 7.489], [8.698, 3.49, 11.788], [10.088, 7.74, 9.87], [9.26, 3.594, 6.005], [5.319, 1.043, 6.581], [2.892, 2.758, 9.408], [3.628, 8.184, 12.652], [3.584, 0.183, 10.799], [9.29, 6.03, 7.686], [9.034, 8.709, 5.977], [0.013, 8.662, 5.328], [8.076, 6.075, 6.605], [2.578, 8.879, 5.667], [1.52, 6.485, 5.578], [8.101, 0.973, 6.08], [0.3, 7.754, 17.058], [2.469, 7.327, 11.918], [9.923, 7.633, 11.474], [0.904, 7.774, 12.141], [3.565, 8.89, 8.097], [4.25, 2.17, 6.185], [4.306, 9.284, 10.269], [8.015, 0.757, 12.123], [6.232, 5.884, 23.711], [5.751, 2.609, 18.608], [3.52, 6.121, 23.811], [4.051, 9.466, 19.971], [-0.313, 3.982, 16.4], [-0.556, 5.619, 18.74], [5.13, 0.708, 20.46], [3.637, 2.218, 23.85], [7.544, 0.769, 23.853], [7.795, 9.006, 14.519], [7.275, 4.419, 20.66], [0.888, 7.324, 18.984], [2.175, 5.958, 18.397], [6.302, 7.811, 23.024], [0.738, 4.077, 22.242], [4.598, 7.834, 24.244], [9.818, 4.001, 23.83], [2.005, 1.641, 20.317], [1.819, 6.937, 20.846], [0.532, 2.368, 15.552], [7.37, 5.879, 18.384], [8.429, 6.246, 20.072], [7.597, 1.767, 21.434], [3.407, 0.625, 18.551], [8.894, 9.591, 23.646], [2.724, 9.927, 21.645], [3.294, 5.663, 20.098], [4.738, 9.468, 14.606], [7.396, 2.667, 19.664], [7.36, 8.569, 24.417], [7.647, 6.694, 21.88], [8.51, 5.621, 23.405], [5.027, 2.468, 22.417], [1.385, 10.798, 18.919], [2.051, 2.628, 22.769], [4.23, 5.908, 21.996], [9.846, 7.864, 20.295], [1.666, 5.534, 23.248], [2.315, 0.51, 24.01], [7.819, 9.525, 21.936], [5.722, 4.39, 22.263], [4.579, 4.096, 20.479], [2.124, 8.942, 19.176], [1.73, 4.329, 20.465], [9.593, 7.281, 23.89], [3.51, 9.448, 23.48], [5.869, 7.402, 18.299], [8.752, 9.6, 20.077], [3.967, 4.168, 24.325], [4.828, 0.529, 23.971], [7.355, 3.808, 23.309], [8.55, 6.384, 15.472], [0.618, 1.742, 17.61], [5.141, 3.842, 17.056], [4.534, 7.403, 19.845], [8.721, 2.313, 23.187], [7.446, 8.125, 19.467], [-0.458, 0.863, 23.798], [7.063, 3.949, 16.531], [3.879, 2.286, 19.76], [6.164, 0.628, 22.345], [8.599, 5.042, 16.94], [4.416, 4.462, 15.142], [2.213, 7.861, 23.706], [1.024, 0.732, 22.277], [2.399, 1.485, 15.077], [0.63, 7.338, 22.499], [5.135, 9.282, 22.077], [-0.35, 2.415, 21.751], [9.84, 5.605, 21.753], [0.172, 9.307, 22.613], [4.987, 9.212, 18.061], [-0.26, 1.894, 13.888], [9.019, 1.124, 16.117], [4.792, 5.85, 17.418], [-0.564, 10.058, 18.148], [9.244, 1.122, 17.79], [6.218, 7.669, 16.277], [3.29, 3.012, 14.84], [4.048, 10.577, 16.44], [1.23, 8.572, 15.883], [4.131, 0.27, 12.316], [6.194, 6.785, 13.885], [4.593, 2.175, 15.918], [4.408, 6.623, 15.277], [7.294, 7.464, 14.949], [9.03, 2.844, 18.531], [-0.03, 10.619, 20.468], [1.948, 9.892, 16.707], [2.008, 3.855, 15.568], [3.285, 3.435, 18.199], [9.248, 10.533, 14.084], [2.453, 7.548, 15.324], [1.079, 3.998, 18.362], [7.88, 0.653, 18.877], [0.3, 9.213, 14.605]]}, "notes_on_the_results": {"known_limit": "Where our DFT code holds a lanthanide's 4f shell in the core, it uses pslibrary's PAW files with an added f projector. That projector was set by agreement with VASP, so a repeat in VASP isn't wholly independent. "}, "run_times": ["melt and quench of 2 cells with the learned potential PET-MAD, 64 runs (168 atoms): 2,543 to 5,725 s each on 4 vCPUs (AMD EPYC, Intel Xeon).", "r²SCAN relaxation in our DFT code, 128 runs (168 atoms): 115 to 1,198 s each on 16 vCPUs (AMD EPYC, Intel Xeon).", "HSE06 single point in our DFT code, 4 runs (168 atoms): 693 to 1,513 s each on 16 vCPUs (AMD EPYC, Intel Xeon)."]}